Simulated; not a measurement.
{"property": "capture of carriers at a defect's level", "host": "α-Al₂O₃", "formula": "Al2O3", "space_group": "R-3c", "defect": "F on a site of O next to Y on a site of Al", "symbol": "F_O–Y_Al", "level": "(0/-1)", "method": "Every value is calculated by DFT, and not measured, in our plane-wave PAW DFT code. Each is under its method's name: the screened hybrid HSE06; DD-r²SCAN, which is r²SCAN with a share of 1/ε∞ = 0.322 of unscreened exact exchange; the middle-range hybrid HISS; or plain r²SCAN, whose gap is too narrow. The cell has 190 sites, on r²SCAN's lattice, with one mean-value k-point and smooth cutoffs centred on 510 eV (HSE06 and HISS) and 570 eV (DD-r²SCAN and r²SCAN). Each charge's start came from a search of many sites, shapes and spins in r²SCAN and HSE06, on an earlier build. HSE06 relaxed those starts. To find two states that a downhill path joins, one charge's structure is then given the other charge and relaxed. Each method relaxed both states at those spins, and followed each along the line through the minima, with closed shells kept unpolarised. Lower electronic states were searched for at both minima's structures, and not at the other points. The points take a looser SCF tolerance than the default, which moved a test's energy by under 0.2 meV. Where the carrier leaves its orbital on the defect, the difference of the two curves is extended as a straight line. Levels have Kumagai and Oba's correction (Phys. Rev. B 89, 195205), and count from that method's own band edges. The ions beyond the cell are added, as a second vibration that a point charge displaces, to the relaxation energies, Huang–Rhys factors, light, barriers and cross-sections. Cross-sections follow Alkauskas, Yan and Van de Walle (Phys. Rev. B 90, 075202), on each method's anharmonic curves. All take HSE06's electron–phonon coupling with the bands within 26 meV of the edge, uncorrected for the cell's charge, and a point charge's Sommerfeld factor at HSE06's harmonic mean mass. That analysis is by our own code. There is no spin–orbit coupling, dispersion term, vibrational entropy or narrowing of the gap by vibrations.", "lab_check": {"result": "This kind missed most of the marks that were set before it was compared with measurements. Only its levels passed. The figures are HSE06's, mostly for Si, Ge and GaN, and no gate oxide or silicon nitride was checked.", "levels": "Passed in HSE06 and DD-r²SCAN, and missed in the other two. 55 of 57 were found, and missed by 0.13 eV on average (10% of the gap), and by up to 0.67. DD-r²SCAN's missed by 0.13, HISS's by 0.18 and r²SCAN's by 0.28. Differences within a host missed by 0.14 eV, which is 90% of their mean size, though those over 0.2 eV had the right sign in 93% of pairs. The only three in oxides (Ga₂O₃ and ZnO) were all about 0.4 eV too shallow (34 to 71% of their depth). HSE06's gaps of GaN and AlN are 8% too narrow, and the other hybrids' 5 to 16% too wide. Oxides' gaps may be further off.", "relaxation_energies": "Missed. 20 were too large by 0.17 eV on average (53% of the measured mean), as an offset and not a factor, and the other hybrids' were larger still. In GaN about 0.07 eV of that comes from how the measured ones are defined. Changes within a host were good to 28%, and those over 0.1 eV had the right sign in 96% of pairs. Ten phonon energies were 37% too low, largely as they leave out the ions beyond the cell.", "light": "Missed. All 16 energies were too low, by 0.45 eV on average (17%; DD-r²SCAN's missed by 12% and HISS's by 11%) and by up to 1.3 in ZnO, though changes over 0.2 eV within a host all had the right sign. Ten widths in GaN were within 11% on average, but their order was unreliable.", "cross_sections": "Missed badly. 30 of 44 got a value. The 16 that release under three times their relaxation energy were off by a median factor of 10, and by up to 10⁵. The other 14 were off by a median factor of about 6,000, and by up to 10¹⁰ or more, nearly all too low, as were all 7 at attractive centres.", "barriers": "Missed. The cross-sections' own had a value for only 11, which missed by 0.02 eV on average, or as much as their size. Of the 16 classical barriers on the curves, 8 were under 0.1 eV, and the rest were 0.12 to 2.3 eV. So a high barrier or a small cross-section here doesn't show that the real capture is slow."}, "known_error": "A random sample, of 69 levels of 25 defects, was repeated in HSE06 in a cell about twice as large, at one k-point. In gaps over 2 eV the levels moved by 0.3% of the gap on average, the relaxation energies by 1.5% of their mean and the barriers by 5% of theirs. In narrower gaps those were 1.3%, 7% and 27%, the last mostly in a few cases. Cross-sections typically moved under twofold, but at worst by over 10⁵ (in Ge). By the later, fuller set of those repeats, about one in nine distances between the minima, and one in seven Huang–Rhys factors, moved by 10% or more. Searching 26 crossings in all coordinates changed their barriers by about 20% of their mean, and lowered 5 by over 0.1 eV. In a small cell, VASP's HSE06 repeated 172 sums of the two relaxation energies to 0.3% of their mean in the wider gaps, and to 0.5% in the narrower. In one more it ended in another electronic state, and was 55% higher. A barrier that rests on an extended curve is rough. Searching 61 defects again, with three times the random moves, found a lower state at 7 of their 183 stable charges (4%).", "definitions": "Q is the mass-weighted distance along the straight line from the higher charge's minimum (x = 0) to the lower's (x = 1). A charge's relaxation energy is its energy at the other's structure above its own minimum. Its phonon energy is from the cell's curvature along Q about that minimum, and its Huang–Rhys factor counts the phonons in its relaxation. A barrier on the curves is the least classical energy at which the two states meet, with the carrier at its band's edge. Tunnelling or a crossing off the line can make a real activation energy far lower, and a repulsive centre's field adds to it. Marcus's is (released − λ)²/4λ, for the mean relaxation energy λ, where the two are within twofold. A capture is inverted if it releases more than the final charge's relaxation energy. Light's energies are vertical ones, between the level and that band's edge. They're given where they lie in the gap and both charges keep the carrier on the defect, and don't show that it glows. A width is at half height, for a Gaussian. It takes one vibration along the line for all those in the cell, and so is narrower than they would give wherever soft and stiff ones both take part. A cross-section is for direct capture by many phonons alone, into one final structure, and is the coefficient over √(3kT/m), with the density-of-states mass. It leaves out capture through excited or hydrogen-like states, other vibrations, Auger capture and light, so a real one can be far larger. The carrier is taken to be in its band, though many oxides trap holes by themselves. A host's atom between the sites, with an empty site beside it, has sometimes just swung aside by about 1 Å, with its bonds whole. A small v is a vacancy.", "notes_with_values_in_HSE06_unless_they_name_another_method": ["Some of these results are doubtful; see the notes after them."], "band_gap_eV": {"HSE06": 8.11, "DD-r²SCAN": 10.15, "HISS": 9.45, "r²SCAN": 7.15}, "level_above_valence_band_eV": {"HSE06": 7.59, "DD-r²SCAN": 8.89, "HISS": 8.42, "r²SCAN": 6.93}, "distance_between_the_minima_u½Å": {"HSE06": 2.9, "DD-r²SCAN": 2.72, "HISS": 2.76, "r²SCAN": 2.94}, "longest_move_of_an_atom_Å": {"HSE06": 0.45, "DD-r²SCAN": 0.38, "HISS": 0.4, "r²SCAN": 0.47}, "part_of_each_relaxation_energy_from_ions_beyond_the_cell_eV": 0.39, "states": [{"charge": 0, "net_spin_μB": 1, "structure_in_HSE06": "One F lies 0.55 Å from a 4-fold site of O, with 2 Al at 1.71 to 1.87 Å and 1 Y at 2.12 Å. One Y lies on a 6-fold site of Al, with 6 O at 2.08 to 2.97 Å and 1 F at 2.12 Å. Those two atoms are 2.12 Å apart.", "relaxation_energy_eV": {"HSE06": 1.67, "DD-r²SCAN": 1.69, "HISS": 1.72, "r²SCAN": 1.62}, "phonon_energy_meV": {"HSE06": 37, "DD-r²SCAN": 39, "HISS": 39, "r²SCAN": 36}, "Huang_Rhys_factor": {"HSE06": 38.0, "DD-r²SCAN": 37.0, "HISS": 38.0, "r²SCAN": 38.0}}, {"charge": -1, "net_spin_μB": 0, "structure_in_HSE06": "One F lies 0.78 Å from a 4-fold site of O, with 2 Al at 1.73 to 1.84 Å, 1 Y at 2.09 Å and 2 O at 2.20 to 2.24 Å. One Y lies on a 6-fold site of Al, with 1 F at 2.09 Å, 5 O at 2.11 to 2.29 Å and 1 Al at 2.63 Å. Those two atoms are 2.09 Å apart.", "relaxation_is_a_rough_one_from_an_extended_curve_in": "r²SCAN", "relaxation_energy_eV": {"HSE06": 1.31, "DD-r²SCAN": 1.51, "HISS": 1.54, "r²SCAN": 1.2}, "phonon_energy_meV": {"HSE06": 36, "DD-r²SCAN": 39, "HISS": 39, "r²SCAN": 34}, "Huang_Rhys_factor": {"HSE06": 29.0, "DD-r²SCAN": 32.0, "HISS": 33.0, "r²SCAN": 28.0}}], "electron_capture": {"reaction": "F_O–Y_Al(0) + e⁻ → F_O–Y_Al(-1)", "centre": "neutral", "energy_released_eV": {"HSE06": 0.52, "DD-r²SCAN": 1.26, "HISS": 1.02, "r²SCAN": 0.22}, "barrier_on_the_curves_eV": {"DD-r²SCAN": 0.01, "HISS": 0.05}, "Marcus's_barrier_eV": {"HSE06": 0.16, "DD-r²SCAN": 0.02, "HISS": 0.06, "r²SCAN": 0.25}, "absorbed_light_that_frees_the_carrier_eV": {"HSE06": 2.2, "DD-r²SCAN": 2.96, "HISS": 2.75, "r²SCAN": 1.84}, "direct_multiphonon_cross_section_at_300_K_cm²": {"HSE06": 4.3e-16, "DD-r²SCAN": 5.5e-14, "HISS": 1.5e-14, "r²SCAN": 1.2e-17}, "its_range_among_the_hybrids_in_decades": 2.1, "in_HSE06": {"coupling_eV_per_u½Å": 0.1, "coupling_taken_at": "F_O–Y_Al(-1)", "Sommerfeld_factor_at_300_K": 1.0, "coefficient_at_300_K_cm³_per_s": 8.1e-09, "cross_section_cm²": {"150 K": 9.8e-17, "450 K": 1.1e-15}, "its_activation_energy_near_300_K_eV": 0.06}}, "hole_capture": {"reaction": "F_O–Y_Al(-1) + h⁺ → F_O–Y_Al(0)", "centre": "attractive", "energy_released_eV": {"HSE06": 7.59, "DD-r²SCAN": 8.89, "HISS": 8.42, "r²SCAN": 6.93}, "barrier_on_the_curves_eV": {"HSE06": "over 2.5", "DD-r²SCAN": "over 2.5", "HISS": "over 2.5", "r²SCAN": "over 2.5"}, "Marcus's_barrier_eV": {"HSE06": "over 2.5", "DD-r²SCAN": "over 2.5", "HISS": "over 2.5", "r²SCAN": "over 2.5"}, "emitted_light_eV": {"HSE06": 5.92, "DD-r²SCAN": 7.19, "HISS": 6.7, "r²SCAN": 5.31}, "its_width_at_0_K_eV": {"HSE06": 0.7, "DD-r²SCAN": 0.71, "HISS": 0.72, "r²SCAN": 0.69}, "doubts_on_the_cross_section": "In HSE06 the capture releases over three times its relaxation energy, where one vibration gives far too little, and other routes usually take over. An attractive centre often captures much faster through its hydrogen-like states.", "direct_multiphonon_cross_section_at_300_K_cm²": {"HSE06": "under 1e-24", "DD-r²SCAN": "under 1e-24", "HISS": "under 1e-24", "r²SCAN": "under 1e-24"}, "in_HSE06": {"coupling_eV_per_u½Å": 0.023, "coupling_taken_at": "F_O–Y_Al(0)", "Sommerfeld_factor_at_300_K": 15.0}}, "agreement_between_methods": {"the_level_lies": {"in the gap's upper half": "HSE06, DD-r²SCAN, HISS and r²SCAN"}, "the_lower_barrier_on_the_curves_is": {"the electron's": "HSE06, DD-r²SCAN, HISS and r²SCAN"}, "the_electron's_capture_is": {"not inverted": "HSE06, DD-r²SCAN, HISS and r²SCAN"}, "the_hole's_capture_is": {"inverted": "HSE06, DD-r²SCAN, HISS and r²SCAN"}, "range_of_λ_among_the_hybrids_as_percent_of_its_mean": 9}, "atoms_in_HSE06": {"orbital_that_takes_the_carrier": "By Löwdin's projections at x = 0.5 and one k-point, which can make like atoms differ, it has 38% on Y1 (mostly d) and 30% on Al3 (mostly p), and 3% on the half of the atoms that is furthest from the defect.", "bonds_and_near_distances_that_change_most_Å_from_0_to_-1": ["O9–Al3 2.067 → 2.360", "O8–Y1 3.174 → 3.347", "O7–Al3 2.116 → 2.271", "O9–Y1 2.965 → 3.105", "O8–Al4 2.047 → 1.931", "Y1–Al3 2.73 → 2.63", "Al2–O9 2.048 → 1.941"], "columns": "atom | place at x = 0, in Å from the defect's middle | move to x = 1, in Å | moments at x = 0 and 1, in μB | Bader charges likewise", "nearest_atoms": ["F1 | -0.34 -0.83 0.57 | 0.14 0.29 0.32 | 0.08 0.00 | -0.94 -0.95", "Y1 | 0.34 0.83 -0.57 | 0.00 -0.03 -0.07 | 0.36 0.00 | 1.93 1.88", "Al1 | 0.67 -2.09 1.15 | -0.06 0.03 -0.01 | 0.01 0.00 | 2.59 2.59", "Al2 | -1.91 -0.57 1.53 | -0.03 0.06 -0.08 | 0.01 0.00 | 2.59 2.60", "O1 | -0.37 2.64 0.18 | 0.00 -0.02 0.01 | 0.01 0.00 | -1.66 -1.67", "O2 | 2.37 0.71 0.20 | -0.01 -0.01 0.02 | 0.01 0.00 | -1.68 -1.68", "O3 | -1.06 0.91 -2.29 | 0.03 0.04 -0.07 | 0.07 0.00 | -1.70 -1.71", "O4 | 1.31 -0.43 -2.13 | 0.05 0.01 -0.05 | 0.01 0.00 | -1.68 -1.69", "O5 | -0.95 -1.94 2.43 | 0.00 -0.01 -0.02 | 0.00 0.00 | -1.71 -1.71", "O6 | 1.22 2.23 -2.13 | 0.01 0.02 -0.03 | 0.01 0.00 | -1.68 -1.68", "O7 | -2.58 -1.75 0.16 | -0.03 -0.06 0.07 | 0.01 0.00 | -1.72 -1.75", "Al3 | -1.92 -0.47 -1.39 | 0.14 -0.06 -0.06 | 0.24 0.00 | 2.25 1.61", "O8 | -1.11 0.96 2.26 | -0.06 0.06 0.10 | 0.00 0.00 | -1.72 -1.72", "O9 | -2.54 0.78 0.13 | -0.10 0.07 0.13 | 0.04 0.00 | -1.73 -1.74", "Al4 | -1.86 2.26 3.64 | 0.00 0.00 0.01 | 0.00 0.00 | 2.59 2.59"]}, "curves_in_HSE06": {"columns": "x | Q in u½Å | the cell's energy in eV above its own minimum, of F_O–Y_Al(0) | of F_O–Y_Al(-1). Brackets mark a point that the curve leaves out, as one charge's electrons are changing their state there or before it, and a dash one that wasn't obtained.", "points": ["-1.23 | -3.57 | 2.635 | (3.729)", "-0.94 | -2.74 | 1.435 | (2.695)", "-0.64 | -1.87 | 0.625 | (1.964)", "-0.33 | -0.95 | 0.152 | (1.402)", "0.00 | 0.00 | 0.000 | 0.917", "0.25 | 0.72 | 0.082 | 0.574", "0.50 | 1.45 | 0.324 | 0.278", "0.75 | 2.17 | 0.721 | 0.075", "1.00 | 2.90 | 1.276 | 0.000", "1.35 | 3.91 | 2.333 | 0.167", "1.65 | 4.79 | 3.549 | 0.622", "1.96 | 5.68 | 5.083 | 1.415", "2.27 | 6.59 | 6.993 | 2.608"]}, "host_crystal": {"primitive_cell_Å": ["-4.7596 0.0000 0.0000", "2.3798 -4.1219 0.0000", "-2.3798 1.3740 4.3321"], "supercell_matrix": [[-2, -3, -1], [0, 2, -1], [3, 0, -1]], "nearest_image_Å": 12.7, "means_over_directions_in_r²SCAN": {"optical_permittivity": 3.1, "static_permittivity": 10.1, "mean_longitudinal_optical_phonon_meV": 108}, "masses_of_one_band_and_valley_in_HSE06": {"electron": {"density_of_states": 0.38, "harmonic_mean": 0.38}, "hole": {"density_of_states": 2.1, "harmonic_mean": 0.9}}}, "notes_on_the_results": {"notes_with_values_in_HSE06_unless_they_name_another_method": ["F_O–Y_Al(0) is never the lowest charge (a negative U), by at least 0.34 eV: +1 and -1 are equal at 6.99 eV from the valence band's edge.", "This F_O–Y_Al(-1) lies 0.93 eV above the lowest that was found at that charge, and so is metastable. The level between the two charges' lowest states is at 6.66 eV from the valence band's edge."]}, "run_times": ["HSE06 relaxation and search for lower electronic states in our DFT code, 4 runs (190 atoms): 18 to 26 s each on one H100.", "HSE06 in our DFT code: both charges' relaxations, the points of both curves, and the searches for lower electronic states (190 atoms): 193 s on one H100.", "HSE06 relaxation of the perfect supercell, and band edges in the primitive cell, in our DFT code (190 atoms): 22 s on one H200.", "HSE06 electron–phonon couplings with the band edges in our DFT code (190 atoms): 105 s on one H100.", "DD-r²SCAN in our DFT code: both charges' relaxations, the points of both curves, and the searches for lower electronic states (190 atoms): 273 s on one H100.", "DD-r²SCAN relaxation of the perfect supercell, and band edges in the primitive cell, in our DFT code (190 atoms): 15 s on one H100.", "HISS in our DFT code: both charges' relaxations, the points of both curves, and the searches for lower electronic states (190 atoms): 234 s on one H100.", "HISS relaxation of the perfect supercell, and band edges in the primitive cell, in our DFT code (190 atoms): 28 s on one H200.", "r²SCAN in our DFT code: both charges' relaxations, the points of both curves, and the searches for lower electronic states (190 atoms): 802 s on 32 vCPUs (Intel Xeon 6975P-C).", "r²SCAN relaxation of the perfect supercell, and band edges in the primitive cell, in our DFT code (190 atoms): 20 s on 32 vCPUs (Intel Xeon)."]}